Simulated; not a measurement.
{"formula": "ScInS2", "space_group": "R-3m", "property": "Bader charges", "method": {"name": "r²SCAN, with Bader's analysis of the density", "program": "our DFT code", "known_error": "In our tests on over 100 crystals, our DFT code's and VASP's mean charges of an element differed by 0.01 e in the median, and by about 0.3 e at most, in perchlorates, where our DFT code's match a calculation with all the electrons."}, "notes": ["A Bader charge is not an oxidation state: in a salt it's usually smaller, and in an alloy it also counts how the atoms share the space.", "Our own script averages the atoms' charges, and gives any maximum of the density on a bond between two like atoms of a non-metal or metalloid to those atoms."], "caution": "The crystal's structure or ground state is in some doubt; see the notes after the results.", "values": {"mean_charges_e": {"Sc": 1.86, "In": 0.7, "S": -1.28}, "mean_basin_volumes_Å3": {"Sc": 10.2, "In": 25.9, "S": 27.3}}, "structure": {"cell": {"a": 3.753, "c": 22.289}, "sites": [["Sc", "3a", 0, 0, 0], ["In", "3b", 0, 0, 0.5], ["S", "6c", 0, 0, 0.2691]], "relaxed_in": "r²SCAN", "starting_structure": "a calculated one from the Alexandria database"}, "ground_state": {"method": "r²SCAN", "program": "our DFT code", "energy_above_hull_meV_per_atom": 49, "magnetic_order": "none"}, "notes_on_the_results": {"notes": ["The remaining notes are on the crystal's structure and ground state.", "Another structure of this formula, one built by analogy with a form of TlScS₂, in space group P6_3/mmc, lies 7 meV per atom below the crystal.", "At its size, the gap in r²SCAN is typically 20 to 40% too narrow, by our tests, and can be under half the real one."]}, "run_times": {"this_property": ["Our DFT code, r²SCAN single point with Bader charges (4 atoms, 400 k-points): 5 s on 4 vCPUs (AMD EPYC)."]}}